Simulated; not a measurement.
{"formula": "Pd8AuGa2", "space_group": "Immm", "property": "Mössbauer parameters", "of": {"nucleus": "197Au"}, "method": {"name": "r²SCAN", "program": "dft", "known_error": "Those of linear gold(I) were 11 to 38% too small, and those of square-planar gold(III) up to 1.9 mm/s off, most of all where the measured one is near zero."}, "notes": ["Spin–orbit coupling is left out, which can move the gradients at and beside Au. In our tests it moved some heavy elements' by next to nothing, and Bi's in Bi₂Se₃ by over half."], "values": {"sites": {"Au": {"isomer_shift_mm_per_s": null, "quadrupole_splitting_mm_per_s": 0.41, "Vzz_1e21_V_per_m2": 3.64, "asymmetry": 0.57, "Vzz_axis": "along b"}}}, "structure": {"cell": {"a": 4.047, "b": 6.912, "c": 12.071}, "sites": [["Pd", "4g", 0, 0.3048, 0], ["Pd", "4i", 0, 0, 0.1529], ["Pd", "8l", 0, 0.2186, 0.339], ["Au", "2b", 0, 0.5, 0.5], ["Ga", "4j", 0.5, 0, 0.3088]], "relaxed_in": "r²SCAN", "starting_structure": "a calculated one from the Alexandria database"}, "ground_state": {"method": "r²SCAN", "program": "dft", "energy_above_hull_meV_per_atom": 25, "magnetic_order": "none"}, "notes_on_the_results": {"notes": ["The parameters are for atoms at rest. Velocities are for the γ ray of 77.3 keV. The splitting has the sign of eQVzz, for the ground level's tabulated quadrupole moment Q of +547 mb (Stone, IAEA, INDC(NDS)-0833, 2021).", "At Au the isomer shift comes out as +1.83 mm/s.", "By Löwdin's projections in the DFT code, Au's d orbitals hold 9.68 electrons, and dxy + dx²−y² − (dxz + dyz)/2 − dz² is +0.01, with z along the axis of Vzz. These counts move charge from anions to cations, so they compare only between sites with like neighbours, and to about 0.03 electron. A positive imbalance makes Vzz more positive, but uneven p orbitals, which aren't counted, often outweigh it.", "The isomer shift is against a source in Pt, from the density at the nucleus by a straight line that is fitted to the measured shifts of 12 sites. It misses those by nearly a fifth of their range, so the shift isn't given as a value.", "The remaining notes are on the crystal's structure and ground state.", "Another structure of this formula, one from Alexandria in space group C2/m, lies 17 meV per atom below the crystal."]}, "run_times": {"this_property": ["r²SCAN single point with electric field gradients (11 atoms, 1,152 k-points): 2.8 min on 4 vCPUs (Intel Xeon).", "r²SCAN single point with electric field gradients on a coarser k-mesh as a check (11 atoms, 480 k-points): 70 s on 4 vCPUs (Intel Xeon).", "r²SCAN single point (11 atoms, 480 k-points): 40 s on 4 vCPUs (Intel Xeon).", "Together these used 18 vCPU-minutes."]}}